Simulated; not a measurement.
{"formula": "K2AtBr", "space_group": "R-3m", "property": "electric field gradients and quadrupole couplings", "method": {"name": "r²SCAN+rVV10", "program": "dft", "known_error": "In our tests on 74 crystals, 83 quadrupole couplings of various elements lay typically 10% from the measured ones, and within 25% four times in five, though small ones can be far off."}, "notes": ["The gradients are for atoms at rest. Vzz is the tensor's principal value of largest size. A coupling is the size of eQVzz/h, for the isotope's tabulated quadrupole moment Q (Stone, IAEA, INDC(NDS)-0833, 2021).", "Spin–orbit coupling is left out, which can move the gradients at and beside At. In our tests it moved some heavy elements' by next to nothing, and Bi's in Bi₂Se₃ by over half.", "We haven't compared a gradient at At with measurement, so the known error doesn't cover it.", "The remaining notes are on the crystal's structure and ground state.", "Nearly all the compounds of At from which the hull is built are copies of like elements' compounds, so a missing competing phase is likelier than usual.", "Spin–orbit coupling, left out unless a result names it, is strong in At. In our r²SCAN tests it raised four astatides' formation energies by 0.2 eV per At atom, lowered KAtF₄'s by as much, and narrowed the astatides' gaps by up to 0.9 eV.", "The gap in r²SCAN+rVV10 is typically 20 to 30% too narrow, by our tests.", "With spin–orbit coupling a gap in r²SCAN+rVV10 is usually too narrow, so it needn't be nearer the real one than the gap without."], "values": {"sites": {"K": {"Vzz_1e21_V_per_m2": 0.061, "asymmetry": 0.0, "isotope": "39K", "quadrupole_coupling_size_MHz": 0.088, "highest_NQR_line_MHz": 0.044}, "At": {"Vzz_1e21_V_per_m2": 10.4, "asymmetry": 0.0}, "Br": {"Vzz_1e21_V_per_m2": -2.3, "asymmetry": 0.0, "Vzz_axis": "along c", "isotope": "79Br", "quadrupole_coupling_size_MHz": 17.2, "highest_NQR_line_MHz": 8.59}}}, "structure": {"cell": {"a": 4.84, "c": 23.853}, "sites": [["K", "6c", 0, 0, 0.2417], ["At", "3a", 0, 0, 0], ["Br", "3b", 0, 0, 0.5]], "relaxed_in": "r²SCAN+rVV10", "starting_structure": "a guess, made by putting other elements into another crystal's structure, with its cell estimated from like compounds, by learned potentials and a fit to DFT's volumes"}, "ground_state": {"method": "r²SCAN+rVV10", "program": "dft", "energy_above_hull_meV_per_atom": 11, "magnetic_order": "none"}, "notes_on_the_results": {"notes": ["By Löwdin's projections, Br's p orbital along the axis of Vzz holds 1.94 electrons, and the two across it 1.93 each on average. These counts move charge from anions to cations, so they compare only between sites with like neighbours, and to about 0.03 electron. In our tests an imbalance of under 0.2 electron followed the gradient poorly."]}, "run_times": {"this_property": ["r²SCAN+rVV10 single point with electric field gradients (4 atoms, 256 k-points): 20 s on 4 vCPUs (Intel Xeon).", "r²SCAN+rVV10 single point (4 atoms, 256 k-points): 21 s on 4 vCPUs (Intel Xeon).", "Together these used 2.7 vCPU-minutes."]}}